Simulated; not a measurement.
{"formula": "Sr2ErCu2GaO7", "space_group": "Ima2", "property": "magnetic ordering temperature, exchange couplings and magnons", "method": {"name": "r²SCAN linear response, with a classical Monte Carlo", "program": "Our DFT code and UppASD 6.0.2"}, "notes": ["These values belong to the calculated collinear order, which may well not be the real one, and another order would have others.", "The spins are turned slightly, with all the electrons free to relax, and the energy is mapped on E = −Σ J e·e over pairs of unit vectors, so a positive J favours parallel spins.", "The response leaves out the U with which the crystal was relaxed.", "The Curie–Weiss temperature is much rougher than an ordering temperature, and can have the wrong sign where couplings compete.", "A coupling's neighbours are the number of such pairs that an atom of its first site has, on average.", "With the same couplings, quantum spins S would have mean-field and Curie–Weiss temperatures (S + 1)/S times as large as these classical ones.", "The remaining notes are on the crystal's structure and ground state.", "Er is calculated as trivalent, with its 4f electrons held in the core, so their moment and levels are left out. Its PAW file is pslibrary's, regenerated with an added f projector that was set by agreement with VASP.", "In our tests on ten oxides and oxychlorides of divalent Cu, the gap in r²SCAN with a U missed measured ones by 0.4 eV on average, and was from 1.0 too narrow to 0.4 too wide.", "r²SCAN+U can choose the wrong magnetic order, or give one to a crystal that really has none."], "caution": "Some of these results are doubtful; see the notes after them.", "values": {"neel_temperature_without_4f_moments_K": 237, "mean_field_temperature_without_4f_moments_K": 403, "curie_weiss_temperature_without_4f_moments_K": -329, "model_keeps_the_order": true, "magnon_bandwidth_meV": 425, "fastest_magnon_speed_km_per_s": 140, "mean_spins_with_what_they_induce_μB": {"Cu": 0.66}, "chief_couplings": [{"pair": "Cu–Cu", "distance_Å": 3.26, "neighbours": 1, "spins": "opposed", "J_meV": -2.5}, {"pair": "Cu–Cu", "distance_Å": 3.83, "neighbours": 4, "spins": "opposed", "J_meV": -20.5}, {"pair": "Cu–Cu", "distance_Å": 5.03, "neighbours": 4, "spins": "parallel", "J_meV": 0.5}, {"pair": "Cu–Cu", "distance_Å": 5.37, "neighbours": 2, "spins": "parallel", "J_meV": 4.9}, {"pair": "Cu–Cu", "distance_Å": 5.46, "neighbours": 2, "spins": "parallel", "J_meV": 5.8}, {"pair": "Cu–Cu", "distance_Å": 7.65, "neighbours": 4, "spins": "parallel", "J_meV": -4.1}, {"pair": "Cu–Cu", "distance_Å": 8.16, "neighbours": 1, "spins": "parallel", "J_meV": -0.01}, {"pair": "Cu–Cu", "distance_Å": 10.73, "neighbours": 2, "spins": "parallel", "J_meV": 1.4}]}, "structure": {"cell": {"a": 22.836, "b": 5.457, "c": 5.367}, "sites": [["Sr", "8c", 0.1504, 0.0152, 0], ["Er", "4a", 0, 0, 0.002], ["Cu", "8c", 0.0714, 0.5007, 0.0038], ["Ga", "4b", 0.25, 0.5701, 0.96], ["O", "4b", 0.25, 0.6166, 0.6098], ["O", "8c", 0.061, 0.2365, 0.2406], ["O", "8c", 0.0633, 0.764, 0.7682], ["O", "8c", 0.1759, 0.0414, 0.5244]], "relaxed_in": "r²SCAN+U (U = 3 eV on Cu)", "starting_structure": "a calculated one from the Materials Project"}, "ground_state": {"method": "r²SCAN+U", "program": "our DFT code", "energy_above_hull_meV_per_atom": 2, "magnetic_order_without_4f_moments": "antiferromagnetic"}, "notes_on_the_results": {"notes": ["In this calculation it is an insulator. The 4f spins of Er are left out, since those electrons are held in the core. So these results are for the other spins alone. In the real crystal the 4f spins couple to those, which can change the order, its temperature and its magnons, most where the other spins' own couplings are weak.", "All of one atom's couplings add up to: Cu +104 meV. In such a sum each counts as positive where it favours this order. The model fades them out between 7 and 14 Å, and each sum is of the faded ones, though the chief couplings are given whole. In the model, parallel spins lie 95 meV per spin above this order, with the structure held.", "This order isn't quite stable in the model, but cooling it in UppASD finds nothing that is lower by a thousandth of its energy.", "In one direction its order has next to no stiffness, since its layers or chains are hardly coupled or since couplings cancel, and a lone layer or chain of such spins never quite orders. So the Monte Carlo's figure is only an estimate: the temperature at which the order spreads across the finite sample that was simulated, or across one of its layers. Whether and where the real crystal orders would depend on its anisotropy and on quantum fluctuations, which are left out.", "The magnons are from linear spin-wave theory without anisotropy. The long waves' speed in the slowest direction couldn't be settled.", "The response is on a k-mesh of 72 points, with a smearing of 0.05 eV.", "On Cu, r²SCAN's magnons are probably too high, as Sr₂CuO₂Cl₂'s are by nearly half."]}, "run_times": {"this_property": ["Our DFT code, r²SCAN single point (26 atoms, 48 k-points, spin-polarised, light settings): 37 s on 16 vCPUs (AMD EPYC).", "Our DFT code, r²SCAN single point with exchange couplings (26 atoms, 72 k-points, spin-polarised): 7.5 min on 16 vCPUs (Intel Xeon).", "UppASD, classical Heisenberg Monte Carlo temperature scan with the model's ground state and spin waves (4 spins and 264 couplings per cell, supercells of some thousands of spins): 5.3 min on 2 vCPUs (AMD EPYC).", "Together these used 2.3 vCPU-hours."]}}